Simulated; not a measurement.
{"formula": "AgCd3PS6", "space_group": "Cc", "property": "refractive index and optical absorption", "method": {"name": "r²SCAN by independent particles, moved to HSE06's gap, without excitons, local fields, phonons or spin–orbit coupling", "program": "dft", "known_error": "In our tests on 54 crystals with direct gaps over 1.2 eV, it missed the refractive index measured below the gap by 3% on average, while Abbe numbers were about a quarter too high, and absorption near the edge was often only half the measured."}, "notes": ["The onsets share the error of HSE06's gap. In our tests on 80 compounds of Cu or Ag, HSE06 missed the measured gap by 0.35 eV on average, and was usually too narrow.", "The remaining notes are on the crystal's structure and ground state.", "r²SCAN puts Cu's and Ag's filled d levels too high, so such a compound's gap is typically 0.6 to 1.1 eV too narrow, and can close."], "values": {"refractive_index_at_long_wavelengths": 2.33, "electronic_permittivity": 5.42, "refractive_index_at_589_nm": 2.45, "refractive_index_at_589_nm_by_polarisation": {"along b": 2.45, "at 4° from c": 2.45, "nearly perpendicular to the bc plane": 2.46}, "birefringence_at_long_wavelengths": 0.01, "birefringence_at_589_nm": 0.019, "abbe_number": null, "onset_of_direct_absorption_at_1_per_μm_eV": 2.73, "onset_above_band_gap_eV": 0.14, "onset_of_direct_absorption_at_10_per_μm_eV": 3.85, "direct_absorption_at_589_nm_per_μm": 0, "efficiency_of_an_ideal_solar_cell_0.5_μm_thick_by_direct_absorption_percent": 8.2}, "structure": {"cell": {"a": 12.367, "b": 7.167, "c": 12.386, "beta": 110.93}, "sites": [["Ag", "4a", 0, 0.2061, 0], ["Cd", "4a", 0.1397, 0.4383, 0.3477], ["Cd", "4a", 0.2812, 0.0896, 0.8408], ["Cd", "4a", 0.3153, 0.3631, 0.1486], ["P", "4a", 0.0623, 0.2703, 0.5881], ["S", "4a", 0.0202, 0.0356, 0.6605], ["S", "4a", 0.1826, 0.2598, 0.9557], ["S", "4a", 0.2398, 0.2701, 0.6402], ["S", "4a", 0.3081, 0.2533, 0.3364], ["S", "4a", 0.4933, 0.0004, 0.1366], ["S", "4a", 0.4935, 0.2544, 0.9102]], "relaxed_in": "r²SCAN", "starting_structure": "a calculated one from the Materials Cloud three-dimensional crystals database, as copied in the data set Massive Atomic Diversity"}, "ground_state": {"method": "r²SCAN", "program": "dft", "energy_above_hull_meV_per_atom": 1, "magnetic_order": "none"}, "notes_on_the_results": {"notes": ["Every transition is moved up by 0.69 eV, which makes the least direct gap 2.59 eV, as in HSE06. That is also its band gap.", "The transition across r²SCAN's least direct gap, at Γ, is weak: its Kane energy 2|p|²/m is 0.95 eV, as a mean over polarisations. That is summed over the 2 transitions within about 0.03 eV of the lowest. The first transition at that point whose mean Kane energy is 1 eV or more lies 0.15 eV higher.", "Some polarisation reaches 1 per μm at 2.64 eV, and at 3.04 eV all of them do, a spread of 0.40 eV. The first polarisation lies nearly perpendicular to the bc plane and the last along b, 90° apart.", "Up to 10 eV, the mean ε₂, smoothed, has peaks of 6.7 at 5.5 eV and 7.3 at 8.7 eV.", "The mean index rises by 0.1255 from 656 to 486 nm, for an Abbe number of 11.6, which doesn't count, since the crystal absorbs at or near those wavelengths.", "Sunlight (AM1.5G) offers 5.1 mA/cm² above the band gap of 2.59 eV, of which a film 500 nm thick on a mirror, with no reflection at its front, absorbs 3.9. With only the radiative loss of a perfect absorber with that gap, a film's efficiency would be 8.2%."]}, "run_times": {"this_property": ["HSE06 single point with band energies (22 atoms, 24 k-points, bands at 2 k-points): 59 s on 32 vCPUs (AMD EPYC).", "r²SCAN single point with independent-particle optics, 2 runs (22 atoms, 32 k-points): 57 s (1 k-point for the optics, 38 empty bands) and 44 min (95 empty bands) on 4 vCPUs (AMD EPYC).", "Together these used 3.5 vCPU-hours."]}}